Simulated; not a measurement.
{"formula": "SrBiMnSbO6", "space_group": "Pc", "property": "magnetic ground state among collinear orders", "method": {"name": "r²SCAN+U (U = 1.7 eV on Mn)", "program": "dft", "known_error": "On oxides and halides with a U in our tests, it told rightly whether a magnet has a net moment or is an antiferromagnet in 158 of 184, missed measured ordered moments by 0.3 μB on average, and gave an order to 10 of 11 that really have none. Its competing phases and elements may have used one too. Put on one zero, their energies agreed within 0.13 meV per atom in nine of ten, but about one magnetic run in fifty ended in another state."}, "notes": ["The moments are spins alone, and a site's is that within a sphere whose radius is about 0.4 of its atom's shortest bond.", "The values with spin–orbit coupling rest on a further run, with no atom moved and the spins started along c. All the others leave it out.", "In our tests on oxides, the gap in r²SCAN with a U missed measured ones by 0.5 eV on average, and was about as often too wide as too narrow.", "With spin–orbit coupling a gap in r²SCAN+U is usually too narrow, so it needn't be nearer the real one than the gap without."], "caution": "Some of these results are doubtful; see the notes after them.", "values": {"magnetic_order": "antiferromagnetic", "kind_of_order_is_decided_in_this_method": true, "net_moment_μB_per_formula_unit": 0.0, "site_moments_μB": {"Mn": [4.2, -4.2]}, "with_spin_orbit": {"sizes_of_spin_moments_μB": {"Mn": 4.19}}, "without_it_on_the_same_k_points": {"sizes_of_spin_moments_μB": {"Mn": 4.2}}, "list_of_orders": [{"order": "the ground state's order (spins opposed in all of the Mn–Mn pairs at 5.58 Å, half at 5.67 Å, half at 5.81 Å and all at 5.88 Å)", "energy_meV_per_magnetic_atom": -12.2}, {"order": "spins opposed in none of the Mn–Mn pairs at 5.58 Å, all at 5.67 Å, all at 5.81 Å and none at 5.88 Å", "energy_meV_per_magnetic_atom": -10.5}, {"order": "spins opposed in none of the Mn–Mn pairs at 5.58 Å, all at 5.67 Å, none at 5.81 Å and all at 5.88 Å", "energy_meV_per_magnetic_atom": -9.0}, {"order": "spins opposed in none of the Mn–Mn pairs at 5.58 Å, none at 5.67 Å, all at 5.81 Å and all at 5.88 Å", "energy_meV_per_magnetic_atom": -8.9}, {"order": "parallel spins", "energy_meV_per_magnetic_atom": 0}]}, "structure": {"cell": {"a": 5.585, "b": 5.885, "c": 9.855, "beta": 124.45}, "sites": [["Sr", "2a", 0, 0.2069, 0], ["Bi", "2a", 0.4613, 0.3145, 0.4733], ["Mn", "2a", 0.2394, 0.2383, 0.7476], ["Sb", "2a", 0.7422, 0.2444, 0.2555], ["O", "2a", 0.0011, 0.4873, 0.8103], ["O", "2a", 0.0785, 0.0601, 0.2973], ["O", "2a", 0.4236, 0.43, 0.241], ["O", "2a", 0.5119, 0.0336, 0.7103], ["O", "2a", 0.5696, 0.2939, 0.0176], ["O", "2a", 0.8862, 0.2189, 0.4946]], "relaxed_in": "r²SCAN+U (U = 1.7 eV on Mn)", "starting_structure": "a calculated one from the Alexandria database"}, "ground_state": {"method": "r²SCAN+U", "program": "dft", "energy_above_hull_meV_per_atom": 1}, "notes_on_the_results": {"notes": ["By their coarse meshes of k-points, the list's energies can be several meV off.", "Spins are opposed in all of the Mn–Mn pairs at 5.58 Å and in half at 5.67 Å. The spins form (110) layers 1.7 to 1.9 Å apart, two up and two down.", "This is the lowest state found from 12 collinear starts. The list's distances and energies, per Mn, are from rougher runs with fewer k-points, on the structure relaxed from parallel spins. With the full k-points, and relaxed only where that promised a gain, this state lies 12.2 meV per Mn below parallel spins. Relaxing this order promised next to no gain, so its structure is the one to which the parallel start relaxed. The list leaves out further states, from −8.8 up.", "The ground state's band edges weren't searched for again with spin–orbit coupling, so its gap with that may be too wide."]}}